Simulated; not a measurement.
{"material": "amorphous SiO₂/largely crystalline HfO₂ with an oxide layer of Be, at 10.9×10¹⁴ cations/cm²", "family": "thinner and thicker dipole layers between amorphous silica and largely crystalline hafnia", "design": {"dopant": "Be", "codopant": null, "share": 50, "cations": 12}, "added_cations_1e14_per_cm2": {"Be": 10.88}, "method": "Learned potentials made this structure. NEP89 quenched the two films, and PET-MAD relaxed them, and then, with every mass set to 25 u, melted the middle of the stack at 5000 K, held it at 3200 K for 4.5 ps, cooled it to 1400 K in 9 ps and then to 100 K, and relaxed it. r²SCAN at 500 eV (PAW, Γ point, dipole correction) then relaxed it for up to 12 steps, towards 0.12 eV/Å. Atoms tagged 0 stayed where the potentials put them, and those tagged 2 moved as one body. The undoped stacks' and crystalline oxides' values were calculated beforehand in the DFT code, with the same PAW files. A threshold shift is the vacuum step of a blank, which is the same stack with a layer of HfO₂, less this stack's. The blank's layer has as many cations as this one. What HSE06 adds to the blank is taken from a blank with eight. No cell was tested for whether bonds still join the silica to the hafnia.", "check_against_measurements": "At this dose the method failed its check. With La, Al and Y, mean shifts from the blank were 0.37 V off, where predicting no shift gives 0.29, though the three came out in the measured order. From the stack with no layer, which wasn't the check's zero, they were 0.20 V off. The measured values were interpolated or scaled from other doses, and the other elements and quantities are unchecked at this one. No measured shift was compared for Be.", "limits": "There is no silicon channel, gate metal or fixed charge, and the layer was put at the interface by hand. The potentials have no explicit long-range electrostatics. PET-MAD's energies favour large dipoles more than r²SCAN's do, so it probably exaggerates differences between layers. The slab's free faces can set its gap. The melt's height is fixed by an assumed volume for each oxide, which the added thickness mostly repeats.", "note": "This is one small glass. Its step scatters from glass to glass by 0.6 to 1.2 V, depending on the layer, so only the mean of many is a prediction. A state's shares are as the DFT code divides it among the atoms, and another division would give other shares.", "zero_of_the_shifts": "The blank only adds HfO₂ to HfO₂, which should shift nothing, yet its vacuum step lies 0.41 ± 0.05 V from that of the stack with no layer, for an unknown cause. So the zero of these shifts is unsure by about that much, and those from the blank were mostly more negative than the measured ones. This layer's mean shift is negative from the blank and positive from the stack with no layer, so the calculation doesn't show which way it moves a threshold.", "threshold_shift_of_all_cells_V": {"mean": -0.054, "standard_error": 0.084, "cells": 128, "mean_from_the_stack_with_no_layer": 0.356}, "r2SCAN": {"vacuum_step_hafnia_less_silica_eV": -0.823, "slab_gap_eV": 4.466, "highest_filled_state_shares": {"O": 0.95, "Si": 0.0, "Hf": 0.04, "Be": 0.01}, "lowest_empty_state_shares": {"O": 0.4, "Si": 0.0, "Hf": 0.6, "Be": 0.0}, "threshold_shift_V": -1.455, "largest_force_left_eV_per_angstrom": 0.034, "dopants": {"Be": {"effective_coordination_number": 3.02, "oxygen_bond_angstrom": 1.561, "share_of_its_oxygens_on_Si": 0.5, "share_of_its_oxygens_on_Hf": 0.46}}, "Si_O_Si_bridges": 41, "oxygens_on_one_Si": 14, "O_O_bonds": 0}, "structure_from_the_learned_potentials": {"cell_angstrom": [10.5, 10.5, 28.0], "elements": "O O O Si O O Si O O Si Si Si O O Si Si O Si O Si O Si Si Si O O Si O Si O O O Si Si O O Si O O Si O O Si O O O O O O O O O O Si O Si Si O O Si O O O O O O O O Si O O O O Hf Hf O O O O O O O O Hf Hf O O Hf O O O Hf O O O O Hf Hf O O O O Hf O Hf O O O Hf O Hf Hf O O O O O Hf Hf Hf O O O Hf Hf O O Hf O Hf O O O Hf O Hf O O O O Hf O Hf O Be Be O Be O Be O Be O O O Be O O Be O Be Be O Be O O Be Be", "tags": "011011110011110001000010000011011101011110111101000011001110011110001010212112212221211212111111112222111222212212111221122122111222221121122211111111111111111111111111", "positions_angstrom": [[9.99, 1.163, 5.277], [6.722, 1.139, 10.793], [4.478, 1.01, 12.238], [6.334, 0.602, 7.067], [10.114, 8.148, 9.242], [7.718, 5.226, 12.883], [8.199, 4.067, 11.887], [0.153, 9.297, 11.377], [8.33, 4.993, 7.77], [7.31, 4.896, 9.034], [0.048, 1.665, 9.171], [4.13, 8.958, 9.729], [8.142, 9.412, 10.449], [0.632, 2.758, 10.209], [10.016, 8.405, 7.658], [2.273, 7.023, 6.887], [2.165, 5.665, 5.989], [7.369, 1.862, 13.929], [5.89, 4.426, 8.353], [10.462, 2.546, 6.066], [2.137, 4.033, 8.059], [7.879, 7.685, 5.844], [3.395, 4.681, 11.832], [8.198, 4.75, 6.153], [9.816, 9.944, 7.157], [5.176, 10.099, 6.515], [4.969, 8.501, 6.737], [7.59, 0.715, 6.049], [5.608, 6.911, 14.938], [7.001, 6.398, 9.521], [8.616, 7.689, 7.282], [7.887, 2.692, 12.647], [0.661, 4.106, 11.078], [9.422, 8.444, 10.709], [2.608, 6.528, 8.412], [7.718, 4.018, 10.323], [9.007, 10.452, 5.832], [1.875, 4.171, 12.182], [3.524, 4.683, 10.198], [7.728, 0.369, 9.85], [2.049, 0.225, 12.002], [3.49, 7.952, 6.293], [4.562, 7.548, 12.365], [9.059, 7.292, 11.721], [9.055, 1.257, 9.591], [4.408, 3.644, 12.529], [8.546, 9.016, 5.08], [9.715, 5.11, 16.902], [6.987, 0.029, 8.432], [0.841, 7.789, 6.936], [8.214, 6.169, 5.31], [1.482, 3.083, 5.706], [4.978, 7.847, 10.679], [4.423, 2.232, 13.342], [6.249, 7.796, 5.999], [5.566, 3.624, 6.954], [2.338, 5.152, 9.192], [7.885, 0.367, 13.894], [1.056, 0.403, 9.414], [2.477, 4.132, 6.474], [10.492, 2.224, 7.649], [6.694, 5.779, 15.326], [4.563, 10.445, 9.888], [2.538, 8.877, 10.011], [5.835, 7.348, 13.327], [5.664, 2.043, 7.267], [4.088, 3.887, 6.326], [4.992, 8.235, 8.326], [1.443, 9.957, 10.674], [6.736, 4.058, 5.906], [0.983, 5.328, 10.049], [9.41, 3.754, 5.723], [3.595, 0.467, 20.906], [9.28, 0.467, 18.843], [2.183, 5.723, 21.391], [0.507, 0.08, 17.522], [2.561, 2.091, 19.273], [8.804, 2.225, 22.87], [8.806, 9.221, 22.872], [10.131, 4.016, 14.49], [1.068, 0.474, 21.106], [6.319, 3.975, 21.106], [0.746, 9.224, 22.918], [8.275, 4.616, 15.46], [10.099, 0.473, 22.498], [10.43, 1.263, 13.476], [9.931, 9.698, 15.097], [2.184, 9.223, 21.391], [7.855, 2.594, 15.338], [8.804, 5.725, 22.873], [7.687, 9.148, 19.226], [8.882, 4.269, 18.772], [7.494, 3.982, 17.312], [3.214, 1.992, 14.336], [10.327, 5.758, 19.171], [8.043, 0.398, 17.264], [3.864, 7.343, 18.799], [6.801, 2.072, 17.409], [8.847, 7.468, 20.913], [3.554, 9.221, 22.864], [8.847, 0.469, 20.915], [0.745, 2.224, 22.919], [9.914, 7.875, 15.751], [5.53, 0.444, 17.178], [1.159, 5.805, 17.628], [6.32, 0.476, 21.105], [3.594, 3.971, 20.908], [1.066, 3.973, 21.103], [4.847, 7.473, 22.492], [2.218, 4.008, 17.41], [7.435, 9.225, 21.398], [2.182, 2.225, 21.39], [10.231, 9.229, 19.402], [5.993, 2.224, 22.919], [1.221, 6.285, 15.392], [7.785, 5.869, 19.301], [1.814, 10.424, 14.783], [4.847, 0.473, 22.491], [10.099, 3.973, 22.497], [1.32, 2.146, 17.58], [7.703, 2.154, 19.215], [1.069, 7.473, 21.105], [6.32, 7.475, 21.107], [3.792, 4.046, 18.836], [4.847, 3.973, 22.492], [5.994, 5.723, 22.92], [5.002, 9.013, 18.631], [6.649, 9.251, 17.383], [2.416, 5.761, 19.316], [7.434, 2.225, 21.397], [3.552, 2.222, 22.861], [3.554, 5.725, 22.862], [0.747, 5.722, 22.917], [10.099, 7.473, 22.497], [0.394, 7.793, 17.532], [9.16, 7.519, 18.903], [3.596, 7.469, 20.906], [5.024, 2.502, 18.44], [2.454, 9.287, 19.082], [8.844, 3.972, 20.915], [7.434, 5.724, 21.399], [5.994, 9.226, 22.919], [3.948, 0.448, 18.586], [9.4, 6.462, 14.366], [0.187, 5.43, 14.564], [2.793, 6.661, 15.632], [8.368, 7.934, 16.982], [5.905, 7.318, 9.486], [3.658, 6.214, 12.244], [3.494, 10.312, 12.416], [4.074, 6.432, 14.944], [5.299, 0.805, 10.918], [9.796, 4.336, 11.818], [2.821, 7.019, 17.142], [5.83, 8.187, 15.928], [0.981, 9.279, 18.408], [5.784, 2.081, 14.173], [2.946, 0.968, 16.935], [8.639, 6.459, 12.889], [0.474, 1.889, 15.814], [9.372, 0.22, 14.008], [0.017, 2.506, 14.484], [4.896, 5.656, 18.64], [2.819, 0.924, 15.357], [3.773, 8.88, 12.67], [10.162, 2.414, 18.679], [1.283, 0.502, 13.415], [0.561, 0.213, 15.799]]}, "structure_after_r2SCAN": {"cell_angstrom": [10.5, 10.5, 28.0], "elements": "O O O Si O O Si O O Si Si Si O O Si Si O Si O Si O Si Si Si O O Si O Si O O O Si Si O O Si O O Si O O Si O O O O O O O O O O Si O Si Si O O Si O O O O O O O O Si O O O O Hf Hf O O O O O O O O Hf Hf O O Hf O O O Hf O O O O Hf Hf O O O O Hf O Hf O O O Hf O Hf Hf O O O O O Hf Hf Hf O O O Hf Hf O O Hf O Hf O O O Hf O Hf O O O O Hf O Hf O Be Be O Be O Be O Be O O O Be O O Be O Be Be O Be O O Be Be", "tags": "011011110011110001000010000011011101011110111101000011001110011110001010212112212221211212111111112222111222212212111221122122111222221121122211111111111111111111111111", "positions_angstrom": [[9.99, 1.163, 5.277], [6.713, 1.122, 10.784], [4.441, 1.111, 12.163], [6.334, 0.602, 7.067], [10.151, 8.144, 9.227], [7.87, 5.229, 12.951], [8.267, 4.084, 11.876], [0.179, 9.265, 11.381], [8.33, 4.993, 7.77], [7.31, 4.896, 9.034], [0.055, 1.658, 9.166], [4.134, 8.982, 9.711], [8.186, 9.431, 10.425], [0.717, 2.719, 10.193], [10.016, 8.405, 7.658], [2.273, 7.023, 6.887], [2.165, 5.665, 5.989], [7.394, 1.989, 13.91], [5.89, 4.426, 8.353], [10.462, 2.546, 6.066], [2.137, 4.033, 8.059], [7.879, 7.685, 5.844], [3.479, 4.761, 11.782], [8.198, 4.75, 6.153], [9.816, 9.944, 7.157], [5.176, 10.099, 6.515], [4.969, 8.501, 6.737], [7.59, 0.715, 6.049], [5.784, 7.254, 14.831], [6.987, 6.404, 9.491], [8.616, 7.689, 7.282], [7.88, 2.702, 12.558], [0.735, 4.071, 11.061], [9.448, 8.445, 10.674], [2.608, 6.528, 8.412], [7.738, 4.066, 10.336], [9.007, 10.452, 5.832], [1.979, 4.184, 12.128], [3.577, 4.766, 10.153], [7.738, 0.381, 9.843], [2.048, 0.268, 11.939], [3.49, 7.952, 6.293], [4.618, 7.639, 12.348], [9.059, 7.232, 11.59], [9.049, 1.3, 9.592], [4.569, 3.76, 12.413], [8.546, 9.016, 5.08], [9.897, 5.544, 16.72], [6.987, 0.029, 8.432], [0.841, 7.789, 6.936], [8.214, 6.169, 5.31], [1.482, 3.083, 5.706], [5.002, 7.902, 10.659], [4.482, 2.358, 13.236], [6.249, 7.796, 5.999], [5.566, 3.624, 6.954], [2.348, 5.157, 9.179], [7.982, 0.523, 13.988], [1.018, 0.357, 9.377], [2.477, 4.132, 6.474], [10.492, 2.224, 7.649], [6.859, 6.134, 15.265], [4.54, 10.478, 9.839], [2.544, 8.875, 9.99], [5.996, 7.545, 13.184], [5.664, 2.043, 7.267], [4.088, 3.887, 6.326], [4.992, 8.235, 8.326], [1.445, 9.946, 10.649], [6.736, 4.058, 5.906], [0.995, 5.305, 10.036], [9.41, 3.754, 5.723], [3.825, 0.859, 20.751], [9.477, 0.827, 18.696], [2.412, 6.116, 21.236], [0.701, 0.432, 17.411], [2.757, 2.47, 19.113], [9.033, 2.618, 22.716], [9.035, 9.613, 22.717], [10.294, 4.258, 14.412], [1.297, 0.867, 20.951], [6.548, 4.368, 20.951], [0.976, 9.617, 22.763], [8.399, 4.915, 15.304], [10.329, 0.866, 22.343], [10.512, 1.482, 13.388], [10.113, 9.949, 15.024], [2.414, 9.616, 21.237], [7.85, 2.897, 15.214], [9.034, 6.118, 22.718], [7.898, 9.545, 19.07], [9.102, 4.649, 18.625], [7.729, 4.327, 17.174], [3.243, 2.29, 14.213], [10.54, 6.122, 19.017], [8.24, 0.772, 17.12], [4.051, 7.723, 18.633], [6.984, 2.438, 17.296], [9.077, 7.861, 20.759], [3.783, 9.614, 22.709], [9.077, 0.862, 20.76], [0.975, 2.617, 22.764], [10.052, 8.116, 15.626], [5.719, 0.814, 17.071], [1.359, 6.172, 17.476], [6.549, 0.869, 20.951], [3.824, 4.363, 20.753], [1.296, 4.366, 20.948], [5.077, 7.866, 22.338], [2.414, 4.377, 17.244], [7.665, 9.617, 21.244], [2.412, 2.617, 21.236], [10.436, 9.591, 19.274], [6.223, 2.616, 22.764], [1.392, 6.607, 15.239], [8.0, 6.247, 19.15], [1.967, 10.653, 14.681], [5.076, 0.865, 22.337], [10.329, 4.366, 22.342], [1.521, 2.524, 17.429], [7.91, 2.526, 19.082], [1.298, 7.866, 20.95], [6.55, 7.868, 20.953], [3.989, 4.437, 18.675], [5.077, 4.366, 22.337], [6.224, 6.116, 22.765], [5.207, 9.367, 18.474], [6.842, 9.625, 17.229], [2.621, 6.148, 19.158], [7.664, 2.617, 21.243], [3.782, 2.614, 22.707], [3.784, 6.118, 22.708], [0.977, 6.115, 22.763], [10.329, 7.865, 22.342], [0.566, 8.153, 17.375], [9.359, 7.891, 18.754], [3.826, 7.862, 20.752], [5.211, 2.9, 18.288], [2.649, 9.662, 18.937], [9.074, 4.365, 20.76], [7.664, 6.117, 21.245], [6.223, 9.618, 22.764], [4.134, 0.814, 18.438], [9.528, 6.683, 14.241], [0.334, 5.676, 14.525], [2.947, 7.027, 15.481], [8.522, 8.274, 16.851], [5.915, 7.348, 9.486], [3.726, 6.287, 12.229], [3.492, 10.391, 12.398], [4.243, 6.79, 14.811], [5.277, 0.834, 10.868], [9.862, 4.268, 11.785], [2.992, 7.413, 16.976], [6.017, 8.575, 15.748], [1.17, 9.646, 18.278], [5.801, 2.099, 14.102], [3.125, 1.303, 16.794], [8.728, 6.52, 12.845], [0.67, 2.154, 15.678], [9.477, 0.455, 13.991], [0.174, 2.756, 14.364], [5.082, 6.044, 18.435], [2.914, 1.214, 15.236], [3.804, 8.962, 12.634], [10.363, 2.796, 18.508], [1.34, 0.672, 13.337], [0.736, 0.483, 15.729]]}, "run_times": ["melt and quench of 2 cells with the learned potential PET-MAD, 64 runs (168 atoms): 2,757 to 4,748 s each on 4 vCPUs (AMD EPYC, Intel Xeon).", "r²SCAN relaxation, 128 runs (168 atoms): 110 to 756 s each on 16 vCPUs (AMD EPYC, Intel Xeon).", "HSE06 single point, 4 runs (168 atoms): 396 to 638 s each on 16 vCPUs (AMD EPYC, Intel Xeon)."]}